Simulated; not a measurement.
{"formula": "AgTaO3", "space_group": "R-3c", "property": "refractive index and optical absorption", "method": {"name": "r²SCAN by independent particles, moved to HSE06's gap, without excitons, local fields, phonons or spin–orbit coupling", "program": "dft", "known_error": "In our tests on 54 crystals with direct gaps over 1.2 eV, it missed the refractive index measured below the gap by 3% on average, while Abbe numbers were about a quarter too high, and absorption near the edge was often only half the measured."}, "notes": ["The onsets share the error of HSE06's gap. In our tests on 25 oxides of early transition metals to which it gave 2 to 4 eV, HSE06 missed the measured gap, mostly an edge of absorption, by 0.4 eV on average, and was usually too wide.", "Coordinates of k are in the reciprocal axes of the conventional cell.", "The remaining notes are on the crystal's structure and ground state.", "r²SCAN puts Cu's and Ag's filled d levels too high, so such a compound's gap is typically 0.8 to 1.5 eV too narrow, and can close."], "caution": "Some of these results are doubtful; see the notes after them.", "structure": {"cell": {"a": 5.522, "c": 13.763}, "sites": [["Ag", "6a", 0, 0, 0.25], ["Ta", "6b", 0, 0, 0], ["O", "18e", 0.442, 0, 0.25]], "relaxed_in": "r²SCAN", "starting_structure": "a calculated one from the Materials Project"}, "values": {"refractive_index_at_long_wavelengths": 2.29, "electronic_permittivity": 5.23, "refractive_index_at_589_nm": 2.37, "birefringence_at_long_wavelengths": 0.002, "birefringence_at_589_nm": 0.001, "abbe_number": 19, "onset_of_direct_absorption_at_1_per_μm_eV": 3.52, "onset_above_band_gap_eV": 0.11, "onset_of_direct_absorption_at_10_per_μm_eV": 4.0, "direct_absorption_at_589_nm_per_μm": 0, "efficiency_of_an_ideal_solar_cell_0.5_μm_thick_by_direct_absorption_percent": 1.1}, "ground_state": {"method": "r²SCAN", "program": "dft", "energy_above_hull_meV_per_atom": 0, "magnetic_order": "none"}, "notes_on_the_results": {"notes": ["Every transition is moved up by 1.12 eV, which makes the least direct gap 3.52 eV, as in HSE06. The band gap in HSE06 is 3.41 eV, and without phonons nothing is absorbed between the two.", "The transition across r²SCAN's least direct gap, at the zone-boundary point k = (0, 0.5, 1), is allowed: its Kane energy 2|p|²/m is 1.09 eV, as a mean over polarisations (0.82 across c and 1.6 along c). That is summed over the 2 transitions within about 0.03 eV of the lowest.", "The polarisations' onsets lie close together: their spread, from where one reaches 1 per μm to where all do, is 0.01 eV.", "Up to 11 eV, the mean ε₂, smoothed, has a peak of 6.0 at 6.4 eV.", "Spin–orbit coupling, which is left out, narrows the least direct gap by 0.13 eV, and may move the onsets by as much."]}, "run_times": {"this_property": ["HSE06 single point with band energies (10 atoms, 4×4×4 k-mesh, bands at 2 k-points): 20 s on 16 vCPUs (Intel Xeon).", "r²SCAN single point with independent-particle optics, 2 runs (10 atoms, 5×5×5 k-mesh): 7 s (1 k-point for the optics, 25 empty bands) and 5.1 min (38 empty bands) on 4 vCPUs (Intel Xeon).", "Together these used 26 vCPU-minutes."]}}